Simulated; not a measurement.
{"formula": "LaPdPtSi2", "space_group": "P4/nmm", "property": "relaxed structure and formation energy", "method": {"name": "r²SCAN", "program": "dft", "known_error": "On alloys and other crystals with few anions or none in our tests, it missed measured formation enthalpies by 0.05 eV per atom and volumes by 1.5% on average. Its competing phases and elements may have used one too. Put on one zero, their energies agreed within 0.13 meV per atom in nine of ten, but about one magnetic run in fifty ended in another state."}, "notes": ["A learned potential took the relaxation's first steps, and DFT finished it. No distortion of lower symmetry was looked for, except any that an order of spins or orbitals brings, so the crystal may be unstable against one.", "The values with spin–orbit coupling rest on a further run, with no atom moved. All the others leave it out.", "The hull is built from a list of measured and predicted phases of these elements, in the same method. Most of those were relaxed by a learned potential and then loosely by DFT, which in a few left the potential's cell as it was.", "In our tests the cohesive energies of 22 transition metals missed by 0.4 eV per atom on average, and a compound carries its elements' errors in proportion.", "The states at the Fermi level are averaged over about 0.1 eV.", "A label such as Si1 counts that element's sites, in the structure's order.", "The formation energy is relative to double hcp La, fcc Pd (ferromagnetic in r²SCAN, unlike the real metal; the moments lower that metal by about 10 meV per Pd atom), fcc Pt and diamond Si.", "Our list of phases has no other structure of this formula, so none was compared."], "structure": {"origin_choice": 2, "cell": {"a": 4.313, "c": 9.849}, "sites": [["La", "2c", 0.25, 0.25, 0.2551], ["Pd", "2a", 0.75, 0.25, 0], ["Pt", "2c", 0.25, 0.25, 0.6192], ["Si", "2b", 0.75, 0.25, 0.5], ["Si", "2c", 0.25, 0.25, 0.8708]], "relaxed_in": "r²SCAN", "before_relaxation": {"source": "a guess, made by putting other elements into another crystal's structure, and relaxing or resizing it with learned potentials", "space_group": "P4/nmm", "origin_choice": 2, "cell": {"a": 4.312, "c": 9.837}, "sites": [["La", "2c", 0.25, 0.25, 0.2523], ["Pd", "2a", 0.75, 0.25, 0], ["Pt", "2c", 0.25, 0.25, 0.6196], ["Si", "2b", 0.75, 0.25, 0.5], ["Si", "2c", 0.25, 0.25, 0.8704]]}}, "values": {"formation_energy_eV_per_atom": -1.105, "energy_above_hull_meV_per_atom": 0, "cohesive_energy_eV_per_atom": 5.71, "band_gap_eV": 0.0, "states_at_fermi_level_per_eV_per_atom": 0.47, "unenhanced_sommerfeld_coefficient_mJ_per_K2_per_mol_of_atoms": 1.1, "density_g_per_cm3": 9.0, "volume_Å3_per_atom": 18.32, "magnetic_order": "none", "formation_energy_with_spin_orbit_eV_per_atom": -1.103, "band_gap_with_spin_orbit_eV": 0.0, "states_at_fermi_level_with_spin_orbit_per_eV_per_atom": 0.47, "dimensions_of_bonding": 3, "is_polar": false, "nearest_neighbours_Å": {"Pt–Si": 2.46, "Pd–Si": 2.5, "La–Si": 3.24}, "neighbours": {"La": "8 Si (4 at 3.24 and 4 at 3.29 Å), 4 Pt at 3.29 Å and 4 Pd at 3.31 Å [1 more Si at 3.79 Å]", "Pd": "4 Si at 2.50 Å, 4 Pd at 3.05 Å and 4 La at 3.31 Å", "Pt": "5 Si (4 at 2.46 and 1 at 2.48 Å) and 4 La at 3.29 Å", "Si1": "4 Pt at 2.46 Å, 4 Si at 3.05 Å and 4 La at 3.24 Å", "Si2": "1 Pt at 2.48 Å, 4 Pd at 2.50 Å and 4 La at 3.29 Å [1 more La at 3.79 Å]"}, "shortest_distances_of_other_pairs_Å": {"Pt–Pt": 3.85}, "lowest_mixture_of_other_formulas": [{"formula": "La3Pd4Pt2Si6", "space_group": "P4mm", "share_of_atoms": 0.6, "formation_energy_eV_per_atom": -1.047, "structure_is_by_analogy": true}, {"formula": "La2PdPt3Si4", "space_group": "P-4m2", "share_of_atoms": 0.4, "formation_energy_eV_per_atom": -1.155, "structure_is_from": "Alexandria"}], "energy_above_that_mixture_meV_per_atom": -15}, "notes_on_the_results": {"notes": ["The relaxed crystal is itself among the listed phases, one built by analogy with a form of LaPdPtGe₂.", "No lower state came from starting with parallel or opposed spins."]}, "run_times": {"relaxation_and_ground_state": ["The learned potential PET-MAD, first guess at the structure, which DFT may not use (10 atoms): 10 s on 4 vCPUs (Intel Xeon).", "r²SCAN single point, 9 runs (10 atoms): from 8 s (192 k-points, light settings) to 20 s (192 k-points, spin-polarised, light settings) on 4 vCPUs (AMD EPYC), summing to 2.2 min.", "r²SCAN single point, 3 runs (20 atoms, spin-polarised, light settings): from 11 s (100 k-points) to 21 s (96 k-points) on 16 vCPUs (AMD EPYC), summing to 45 s.", "r²SCAN relaxation (10 atoms, 196 k-points, 5 steps): 19 s on 4 vCPUs (AMD EPYC).", "r²SCAN single point with band energies (10 atoms, 256 k-points, bands at 126 k-points): 9 s on 16 vCPUs (AMD EPYC).", "r²SCAN single point with density of states (10 atoms, 147 k-points, 1,176-point k-mesh for the density of states): 18 s on 4 vCPUs (AMD EPYC).", "r²SCAN+SOC single point with density of states (10 atoms, 147 k-points, 1,176-point k-mesh for the density of states): 32 s on 16 vCPUs (AMD EPYC).", "Together these used 35 vCPU-minutes."]}}